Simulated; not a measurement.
{"formula": "Y4GaTe2S", "space_group": "P2/m", "property": "orbital make-up of the electronic states", "method": {"name": "r²SCAN+rVV10, with Löwdin's projections of the states", "program": "our DFT code", "known_error": "In our tests on 61 crystals, our DFT code and VASP agreed within 0.05 eV on a centre and 1 point on a share nine times in ten, but another choice of orbitals often changes a share by 10 to 60% of itself, and typically moves a centre by 0.1 eV, or by 0.3 for an early metal's d and 0.7 for a metal's p."}, "notes": ["Our DFT code projects the states on free atoms' orbitals, made orthogonal by Löwdin's method, and our own script averages over energy, so counts and shares are approximate.", "A shell's centre is the mean energy of the middle 80% of its filled states, over all its element's atoms, and its marks are the means around their 10% and 90% points. Its count includes its share of the bonds, so a formally empty shell has one too.", "Energies are from the Fermi level, and states are counted down to −17 eV. A shell may have gaps between its marks, so its centre is a mean and needn't be a level. Weight in a distant band can pull a mark far out, and the centre too.", "Densities of states are of both spins, and are converged to about 5%, except beside narrow peaks and in dips. Those at the Fermi level are averaged over about 0.1 eV, so beside a steep edge they take in its tail.", "The rest of the states lies in shells that aren't named, such as most elements' outer s, or in no orbital, as between the atoms. Most metals' empty p shells aren't projected on, so their neighbours' counts and shares take in part of that weight.", "The d shell of Y is wide enough to take in part of the neighbours' states, so its weight in the filled states and at the Fermi level can be too high.", "These states are calculated without spin–orbit coupling, which would split Te 5p."], "structure": {"cell": {"a": 7.2, "b": 4.14, "c": 7.432, "beta": 108.81}, "sites": [["Y", "2m", 0.2579, 0, 0.7843], ["Y", "2n", 0.2383, 0.5, 0.2216], ["Ga", "1a", 0, 0, 0], ["Te", "1f", 0, 0.5, 0.5], ["Te", "1g", 0.5, 0, 0.5], ["S", "1e", 0.5, 0.5, 0]], "relaxed_in": "r²SCAN+rVV10", "starting_structure": "a calculated one from the Alexandria database"}, "values": {"filled_shells": {"Y 4d": {"electrons_per_atom": 2.1, "centre_eV": -2.96, "lower_mark_eV": null, "upper_mark_eV": -0.5}, "Ga 4s": {"electrons_per_atom": 1.2, "centre_eV": -6.17, "lower_mark_eV": -6.8, "upper_mark_eV": -4.6}, "Ga 4p": {"electrons_per_atom": 2.6, "centre_eV": -1.27, "lower_mark_eV": -3.4, "upper_mark_eV": -0.6}, "Te 5s": {"electrons_per_atom": 1.6, "centre_eV": -12.4, "lower_mark_eV": -12.7, "upper_mark_eV": -11.8}, "Te 5p": {"electrons_per_atom": 4.5, "centre_eV": -4.01, "lower_mark_eV": -5.3, "upper_mark_eV": -2.8}, "S 3p": {"electrons_per_atom": 4.7, "centre_eV": -5.13, "lower_mark_eV": -5.8, "upper_mark_eV": -4.0}}, "states_at_the_fermi_level_per_eV_per_atom": 0.39, "mean_states_per_eV_per_atom_in_ranges_from_the_fermi_level": {"−1.5 to 0 eV": 0.49, "−0.3 to 0 eV": 0.31, "0 to 0.3 eV": 0.4, "0 to 1.5 eV": 0.48}, "shares_at_the_fermi_level_percent": {"Y 4d": 76, "Ga 4p": 12, "Te 5p": 6, "S 3p": 1, "the rest": 5}, "states_at_the_fermi_level_per_eV_per_atom_of_its_element": {"Y 4d": 0.6, "Ga 4s": 0.004, "Ga 4p": 0.37, "Te 5s": 0.003, "Te 5p": 0.091, "S 3p": 0.039}}, "ground_state": {"method": "r²SCAN+rVV10", "program": "our DFT code", "energy_above_hull_meV_per_atom": 24, "magnetic_order": "none"}, "notes_on_the_results": {"notes": ["Part of Y 4d lies far down, among the s bands, which pull its lower mark down to −8.3 eV, so that isn't given as a value.", "Within 1.5 eV of the Fermi level the density of states, per eV and atom and averaged over about 0.1 eV, is highest (0.78) at −0.95 eV. It stays above half of that from −1.63 to −0.73 eV, which reaches beyond those 1.5 eV. Within 1.5 eV of the Fermi level it is lowest (0.23) at −0.35 eV."]}, "run_times": {"this_property": ["Our DFT code, r²SCAN+rVV10 single point with density of states (8 atoms, 225 k-points, 1,600-point k-mesh for the density of states): 34 s on 16 vCPUs (AMD EPYC)."]}}